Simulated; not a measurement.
{"formula": "LaTaN3", "space_group": "Cm", "property": "piezoelectric response", "method": {"name": "r²SCAN, from the Berry phases and stresses of strained cells, the Born charges and the vibrations at Γ, at 0 K", "program": "dft", "known_error": "In our tests of r²SCAN on three crystals like wurtzite, d₃₃ was 2 to 20% from the measured one, and a soft crystal's coefficients, or those whose electrons' and atoms' parts largely cancel, can be much further off."}, "notes": ["The coefficients are the independent ones of one domain, in Voigt's notation, with x along a and y in the plane of a and b. e is for a held strain, and d for a free crystal. Both change sign in the inverted crystal.", "The values leave out spin–orbit coupling.", "The remaining notes are on the crystal's structure and ground state.", "The gap in r²SCAN is typically 20 to 30% too narrow, by our tests."], "structure": {"cell": {"a": 12.033, "b": 4.097, "c": 6.015, "beta": 113.26}, "sites": [["La", "2a", 0, 0, 0], ["La", "2a", 0.216, 0, 0.6355], ["Ta", "2a", 0.4575, 0, 0.4362], ["Ta", "2a", 0.749, 0, 0.1481], ["N", "2a", 0.2565, 0, 0.2246], ["N", "2a", 0.4321, 0, 0.7579], ["N", "2a", 0.5611, 0, 0.8002], ["N", "2a", 0.5904, 0, 0.3187], ["N", "2a", 0.7835, 0, 0.8726], ["N", "2a", 0.9282, 0, 0.3757]], "relaxed_in": "r²SCAN", "starting_structure": "a calculated one from the Alexandria database"}, "values": {"largest_longitudinal_e_C_per_m2": 3.99, "largest_longitudinal_d_pC_per_N": 44.7, "largest_shear_d_pC_per_N": 48.7, "size_of_hydrostatic_d_pC_per_N": 29.4, "largest_longitudinal_g_mV_m_per_N": 111, "largest_thickness_coupling_k2_percent": 25.2, "largest_shear_thickness_coupling_k2_percent": 23.4, "largest_clamped_film_e31f_C_per_m2": 2.73, "largest_harvesting_figure_GPa": 21.2, "e_C_per_m2": {"e11": 3.99, "e12": 1.59, "e13": 1.34, "e15": 0.17, "e24": -0.1, "e26": 0.63, "e31": -0.22, "e32": 0.69, "e33": 0.86, "e35": 1.42}, "d_pC_per_N": {"d11": 31.9, "d12": -13.3, "d13": 10.2, "d15": -20.5, "d24": -1.2, "d26": 5.1, "d31": -14.4, "d32": 8.0, "d33": 0.7, "d35": 40.5}, "elastic_constants_GPa": {"C11": 195, "C12": 143, "C13": 36.9, "C22": 350, "C23": 155, "C33": 218, "C44": 114, "C55": 48.3, "C66": 126, "C15": 34.9, "C25": -4.3, "C35": -0.5, "C46": 7.1}}, "ground_state": {"method": "r²SCAN", "program": "dft", "energy_above_hull_meV_per_atom": 62, "magnetic_order": "none"}, "notes_on_the_results": {"notes": ["The longitudinal e is largest in size along a, at +3.99 C/m². Of that, 0.00 comes from the electrons with the atoms held, and +3.99 from the atoms' shifts.", "A plate's most nearly longitudinal thickness vibration has a coupling k² of up to 25.2%, with the plate's normal along (x, y, z) = (−0.87, 0.00, 0.50). Along it, the static permittivity with the cell held is 30.9, and the stiffness against stretching is 128 GPa. A shear thickness vibration's k² is up to 23.4%, with the normal along c, which is (x, y, z) = (−0.39, 0.00, 0.92). Its motion is along (x, y, z) = (0.98, 0.00, 0.20), with an e of 1.75 C/m² in size and a stiffness at zero field of 41.5 GPa. The static permittivity along that normal is 27.4.", "In a film that its substrate holds in the plane, the transverse coefficient e₃₁,f, which is the charge on its faces for a stretch in the plane, is up to 2.73 C/m² in size, with the film's normal along (x, y, z) = (−0.82, 0.00, 0.57). With that normal, e₃₁,f is +2.73 C/m² for a stretch along (x, y, z) = (0.00, 1.00, 0.00), against +1.12 for one across that. Of the +2.73, −0.62 comes from the electrons with the atoms held, and +3.35 from the atoms' shifts. The harvesting figure e₃₁,f²/ε is up to 21.2 GPa, with the normal along (x, y, z) = (−0.75, 0.00, 0.66), where e₃₁,f is 2.71 C/m² in size and the film's relative permittivity is 39.0.", "In size, the largest longitudinal d is 44.7 pC/N, along (x, y, z) = (−0.85, 0.00, 0.52). The largest voltage coefficient g of a plate with electrodes on its faces, which is d over the free crystal's permittivity, both along its normal, is 111 mV m/N, along (x, y, z) = (−0.80, 0.00, 0.60). The largest shear coefficient of any cut is 48.7 pC/N in size, with the field along (x, y, z) = (−0.29, 0.00, 0.96), and the shear in a plane that contains the field. The hydrostatic coefficient, which is the polarisation that an equal pressure on all sides gives, is 29.4 pC/N in size."]}, "run_times": {"this_property": ["r²SCAN DFPT Γ-point phonons, permittivity and Born charges with their ground state (10 atoms, 120 k-points, further k-points of its own for the field's response): 76 s on 16 vCPUs (Intel Xeon).", "r²SCAN single point with Berry-phase polarisation, 5 runs (10 atoms, 384 k-points): 49 to 62 s each on 4 vCPUs (Intel Xeon), summing to 4.4 min.", "r²SCAN single point with Berry-phase polarisation, 4 runs (10 atoms, 384 k-points): 10 to 22 s each on 16 vCPUs, summing to 68 s.", "Together these used 56 vCPU-minutes."]}}